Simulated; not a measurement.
{"formula": "Ba2MnN3", "space_group": "Cmce", "property": "refractive index and optical absorption", "method": {"name": "r²SCAN by independent particles, moved to HSE06's gap, without excitons, local fields, phonons or spin–orbit coupling", "program": "dft", "known_error": "We have no test on magnets, and in our tests on 54 other crystals with direct gaps over 1.2 eV, it missed the refractive index measured below the gap by 3% on average."}, "notes": ["HSE06 can hold up moments and open a false gap in a compound that is really a metal, as many with one d electron or a mixed valence are.", "The onsets share the error of HSE06's gap. In our tests on 44 magnetic insulators of 3d metals, HSE06 missed the measured gap, mostly an edge of absorption, by 0.7 eV on average, and was usually too wide.", "Coordinates of k are in the reciprocal axes of the conventional cell.", "The remaining notes are on the crystal's structure and ground state.", "r²SCAN can choose the wrong magnetic order, or give one to a crystal that really has none."], "caution": "Some of these results are doubtful; see the notes after them.", "values": {"refractive_index_at_long_wavelengths": 2.79, "electronic_permittivity": 7.77, "refractive_index_at_589_nm": 3.02, "refractive_index_at_589_nm_by_polarisation": {"along a": 3.02, "along b": 2.94, "along c": 3.23}, "birefringence_at_long_wavelengths": 0.173, "birefringence_at_589_nm": 0.288, "abbe_number": null, "onset_of_direct_absorption_at_1_per_μm_eV": 1.58, "onset_above_band_gap_eV": 0.23, "onset_of_direct_absorption_at_10_per_μm_eV": 1.77, "direct_absorption_at_589_nm_per_μm": 13, "efficiency_of_an_ideal_solar_cell_0.5_μm_thick_by_direct_absorption_percent": 25.3}, "structure": {"cell": {"a": 5.773, "b": 11.524, "c": 12.835}, "sites": [["Ba", "8f", 0, 0.0592, 0.1442], ["Ba", "8f", 0, 0.141, 0.5793], ["Mn", "8f", 0, 0.2433, 0.3314], ["N", "8e", 0.25, 0.2718, 0.25], ["N", "8f", 0, 0.0963, 0.3649], ["N", "8f", 0, 0.1684, 0.9408]], "relaxed_in": "r²SCAN", "starting_structure": "a calculated one from the Alexandria database"}, "ground_state": {"method": "r²SCAN", "program": "dft", "energy_above_hull_meV_per_atom": 0, "magnetic_order": "antiferromagnetic"}, "notes_on_the_results": {"notes": ["Every transition is moved up by 1.10 eV, which makes the least direct gap 1.55 eV, as in HSE06. The band gap in HSE06 is 1.35 eV, and without phonons nothing is absorbed between the two.", "The transition across r²SCAN's least direct gap, at the zone-boundary point k = (0, 1, 0), is weak: its Kane energy 2|p|²/m is 0.01 eV, as a mean over polarisations (0.00 along a, 0.00 along b and 0.03 along c). The first transition at that point whose mean Kane energy is 1 eV or more lies 1.36 eV higher.", "Some polarisation reaches 1 per μm at 1.56 eV, and at 1.65 eV all of them do, a spread of 0.09 eV. By axis, it is first reached at 1.65 eV along a, 1.64 eV along b and 1.56 eV along c.", "Up to 9 eV, the mean ε₂, smoothed by 0.1 eV, has peaks of 4.8 at 2.7 eV, 7.2 at 3.4 eV, 5.6 at 5.2 eV and 7.7 at 7.2 eV.", "Light of 589 nm lies above the direct gap, so the index there is the real part of a complex one, which we haven't tested and which can change fast with the wavelength. The mean index doesn't rise from 656 nm to 486, where it is 3.17 and 3.11, so it has no Abbe number.", "Sunlight (AM1.5G) offers 34.6 mA/cm² above the band gap of 1.35 eV, of which a film 500 nm thick on a mirror, with no reflection at its front, absorbs 26.1 by direct transitions. With only the radiative loss of a perfect absorber with that gap, a film's efficiency would be 25.3%. That is as uncertain as the absorption near the edge.", "The shift exceeds the gap that it corrects, so the strength of the absorption near the edge is uncertain. Where that absorption is strong, the index is uncertain too, even at long wavelengths. In a magnet one shift for all transitions is crude, and those within an ion's own shell, which colour many such crystals, are missing.", "The remaining notes are on the crystal's structure and ground state.", "Without a U, the gap in r²SCAN of a compound with moments on an open d shell can be several times too narrow."]}, "run_times": {"this_property": ["HSE06 single point with band energies (24 atoms, 24 k-points, bands at 4 k-points, spin-polarised): 2.5 min on 16 vCPUs (AMD EPYC).", "r²SCAN single point with independent-particle optics (24 atoms, 120 k-points, 60-point k-mesh for the optics, 245 bands, k·p interpolation between the k-points, spin-polarised): 2.2 min on 16 vCPUs (AMD EPYC).", "r²SCAN single point with independent-particle optics (24 atoms, 120 k-points, 1 k-point for the optics, 89 empty bands, spin-polarised): 1.8 min on 16 vCPUs (AMD EPYC).", "Together these used 1.7 vCPU-hours."]}}